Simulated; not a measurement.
{"material": "amorphous Al₄₇Si₂₉P₁₅Li₉ oxide", "nominal_atomic_percent": {"Al": 17.38, "Li": 3.33, "O": 63.03, "P": 5.55, "Si": 10.72}, "how_its_cells_were_made": "The learned potential PET-MAD-S 1.6 cooled 6 melts of about 100 atoms (starting temperature 4000 to 4400 K) at 110 to 120 K/ps, with its pressure corrected to DFT's, to 45% of their starting temperature, and then to 300 K in a few ps. VASP, in r²SCAN+rVV10 without spin, then relaxed each glass's atoms and volume at 0 K. Springs kept the hot anions from pairing. So fast a quench leaves more disorder than a real glass has, and the composition may really crystallise or unmix.", "cells": 6, "density": {"method": "The volume that VASP's r²SCAN+rVV10 gave after the learned potential's quench.", "known_error": "It was 4% from the measured density (root mean square) in 45 oxide glasses and dense films.", "g_per_cm3": 2.6}, "thermal_conductivity": {"method": "Calculated by the harmonic theory of Allen and Feldman, in r²SCAN+rVV10 without spin, by our plane-wave PAW DFT code. That relaxed each cell's atoms again at its volume, to 0.003 eV/Å, and found its force constants by perturbation theory, at 500 eV and Γ. They were interpolated to 4×4×4 wavevectors, with the long-ranged forces of the Born charges. A mode's diffusivity sums its couplings to the others by the heat flux, and we gave that sum's delta function a Gaussian's standard deviation of 1.4 to 1.5 meV, which is four spacings of the lower half of the modes. The modes have Bose–Einstein statistics, and the structure is frozen at every temperature. Anharmonicity, the long free paths of sound waves, any electrons' heat and a film's interfaces are left out.", "known_error": "It usually reads low, and it failed its check on films. For about 55 bulk oxide glasses at room temperature, it gave a median 0.8 of the measured value, and 0.65 to 1.1 for eight in ten. About a quarter of those were measured as diffusivities, which we multiplied by our own heat capacities. For 19 oxide and nitride films the median was 0.8 too, but that range was 0.5 to 1.6, and it predicted the changes between one laboratory's films no better than assuming none. In–Zn and In–Ga–Zn oxides read 0.45 to 0.75, and no oxide of Hf or Zr could be checked. Other temperatures are nearly unchecked, and the cold values can be much lower still, as Si₃N₄'s was at 100 K.", "numerical_tests": "In tests on three to fourteen oxide cells each, other k-points, a higher cutoff or HSE06 moved the value at 300 K by under 2%. Twice the atoms moved Al₂O₃'s by 2%, and SiO₂'s by −1 ± 8%. VASP's force constants, with our own sum, agreed within 3% in two cells.", "at_300_k_w_per_m_k": 0.959, "its_standard_error_over_the_cells": 0.03, "by_cell_at_300_k_w_per_m_k": {"1": 0.978, "2": 1.01, "3": 0.983, "4": 1.0, "5": 0.972, "6": 0.815}, "thermal_diffusivity_at_300_k_mm2_per_s": 0.47, "by_temperature_w_per_m_k": {"100 K": 0.444, "150 K": 0.641, "200 K": 0.782, "250 K": 0.884, "300 K": 0.959, "400 K": 1.06, "500 K": 1.12, "600 K": 1.16}}, "minimum_thermal_conductivity": {"method": "Cahill and Pohl's formula, for comparison, with the speeds of sound from Voigt's averages of VASP's r²SCAN+rVV10 elastic constants. For those a learned potential proposed how the ions follow a strain.", "known_error": "For about 75 oxides and nitrides, the value at 300 K was a median 1.0 times the measured one, and 0.7 to 1.6 for eight in ten. Such cells' Young's moduli average about a fifth under the measured ones, so the speeds are probably a tenth low.", "longitudinal_and_transverse_speeds_km_per_s": [6.14, 3.57], "at_300_k_w_per_m_k": 1.2, "at_high_temperature_w_per_m_k": 1.4}, "thermodynamics": {"method": "Our harmonic sums over the same r²SCAN+rVV10 modes of our DFT code, at constant volume.", "known_error": "They weren't checked against measurements. They leave out anharmonicity, expansion, the glass transition and the configurational entropy.", "heat_capacity_j_per_g_k": {"100 K": 0.267, "150 K": 0.432, "200 K": 0.572, "250 K": 0.688, "300 K": 0.783, "400 K": 0.923, "500 K": 1.02, "600 K": 1.08}, "vibrational_entropy_at_300_k_j_per_k_and_mole_of_atoms": 14.2, "zero_point_energy_mev_per_atom": 97.7}, "vibrations": {"method": "Our sums over the same harmonic r²SCAN+rVV10 modes and Allen–Feldman diffusivities of our DFT code, with the cells pooled. A participation ratio is 1 where all atoms share a mode's energy equally.", "known_error": "They weren't checked against measurements. In four cells of various glasses, VASP's wavenumbers agreed within about 5 cm⁻¹ (root mean square). So small a cell describes the lowest band poorly, and overstates a localised mode's participation ratio.", "columns": ["per cent of the modes", "their mean diffusivity in mm²/s", "per cent of the conductivity at 300 K", "their mean participation ratio at Γ", "per cent of the infrared intensity at Γ, by the Born charges of every cell"], "by_wavenumber_per_cm": {"0 to 100": [4.8, 0.886, 14.5, 0.43, 0.3], "100 to 200": [12.3, 0.646, 26.1, 0.47, 1.4], "200 to 300": [13.2, 0.541, 21.9, 0.45, 3.3], "300 to 400": [13.3, 0.44, 16.0, 0.46, 6.7], "400 to 500": [11.1, 0.338, 8.9, 0.44, 9.9], "500 to 600": [8.5, 0.287, 4.9, 0.37, 7.1], "600 to 700": [8.1, 0.296, 3.9, 0.34, 8.4], "700 to 800": [7.2, 0.201, 1.9, 0.26, 7.9], "800 to 900": [3.9, 0.12, 0.5, 0.13, 9.3], "900 to 1000": [4.5, 0.106, 0.4, 0.09, 12.4], "1000 to 1100": [6.2, 0.157, 0.5, 0.13, 16.8], "1100 to 1200": [5.2, 0.224, 0.5, 0.13, 12.5], "1200 to 1300": [1.6, 0.203, 0.1, 0.07, 4.1]}}, "dielectric_response": {"method": "Perturbation theory in r²SCAN+rVV10 by our DFT code, on a shifted 2×2×2 mesh, with the ions' part from the harmonic modes at Γ. One soft mode can dominate that part in a cell, so these are medians over every cell.", "known_error": "These weren't themselves checked against measurements. In 356 oxide cells both constants were a median 2% above those of a method in VASP, whose static constant erred by about 25% against measured oxides. That one was 1.6 to 1.8 times too high for five of nine films with much La or Zr, and only 0.4 to 0.6 of the four highest measured constants, those of Nb₂O₅, SrTa₂O₆, LaLuO₃ and a bismuth borate.", "electronic_dielectric_constant": 2.44, "static_dielectric_constant": 6.19, "mean_born_charges_e": {"Al": 2.76, "Li": 1.11, "O": -1.66, "P": 3.41, "Si": 3.14}}, "run_times": ["r²SCAN+rVV10 relaxation, perturbation theory with a field and Allen–Feldman sums in our DFT code, 6 runs (99 to 102 atoms): 357 to 572 s each on 16 vCPUs (AMD EPYC, Intel Xeon)."]}